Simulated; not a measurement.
{"formula": "CsI", "space_group": "Pm-3m", "property": "the band gap as a Kohn–Sham gap plus an explicit derivative discontinuity", "method": {"name": "the GLLB-SC potential, starting from the crystal as relaxed in r²SCAN+rVV10", "program": "GPAW 26.7.0", "run_in": "GLLB-SC", "in_general": "Kuisma and colleagues' potential (2010) models exact exchange, and jumps when an electron is added. It runs self-consistently on the ground state's structure, in any antiferromagnetic order, without spin–orbit coupling. Against measured gaps (Tran and Blaha's list, 2017), at measured cells, ours err by 0.35 eV without bias for 29 common s–p semiconductors. They average 0.8 eV too high for 19 wide-gap insulators, and 0.9 too low for four copper(I) compounds. GPAW gives the levels and the discontinuity, and our own scripts find the band edges. Any check in JDFTx uses pseudopotentials from an atomic solver of our own, since it can't read GPAW's files."}, "structure": {"cell": {"a": 4.537}, "sites": [["Cs", "1a", 0, 0, 0], ["I", "1b", 0.5, 0.5, 0.5]], "relaxed_in": "r²SCAN+rVV10", "starting_structure": "a measured one from the Crystallography Open Database"}, "values": {"band_gap_in_GLLB-SC_in_eV": 7.13, "excess_of_the_least_direct_gap_over_the_band_gap_in_GLLB-SC_in_eV": 0.04}, "notes_on_the_results": {"notes": ["Band gap in GLLB-SC, by GPAW, on the structure that r²SCAN+rVV10 gave: 7.13 eV, indirect, from M to Γ. The least direct gap is 7.17 eV, at Γ.", "The Kohn–Sham levels lie 4.97 eV apart, and the derivative discontinuity raises the empty ones by 2.16 eV.", "Band gap in r²SCAN+rVV10 itself, by our DFT code in the ground state: 4.53 eV, indirect, from M to Γ."]}, "run_times": {"this_calculation": ["GPAW, GLLB-SC ground state and band-edge search (2 atoms, 5×5×5 k-mesh): 20 s on 16 vCPUs (AMD EPYC)."]}}